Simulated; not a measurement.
{"formula": "C11H7O3Re", "space_group": "P-1", "property": "electric field gradients and quadrupole couplings", "method": {"name": "r²SCAN+rVV10", "program": "dft", "known_error": "In our tests on 74 crystals, 83 quadrupole couplings of various elements lay typically 10% from the measured ones, and within 25% four times in five, though small ones can be far off."}, "notes": ["The gradients are for atoms at rest. Vzz is the tensor's principal value of largest size. A coupling is the size of eQVzz/h, for the isotope's tabulated quadrupole moment Q (Stone, IAEA, INDC(NDS)-0833, 2021). A site's number counts its element's sites in the structure's order. The gradients are calculated with harder PAW data than usual, which can change the gradients at elements other than Re by about a tenth.", "Spin–orbit coupling is left out, which can move the gradients at and beside Re. In our tests it moved some heavy elements' by next to nothing, and Bi's in Bi₂Se₃ by over half.", "Our tests had no ²H. Where water or a CH₃, NH₃ or NH₄ group turns, a measured coupling is an average, and can be far smaller.", "The remaining notes are on the crystal's structure and ground state.", "In a crystal of molecules, the gap in r²SCAN+rVV10 was typically 35 to 45% narrower than by G₀W₀ in our tests."], "caution": "Some of these results are doubtful; see the notes after them.", "values": {"sites": {"Re": {"Vzz_1e21_V_per_m2": 12.2, "asymmetry": 0.27, "Vzz_axis": "at 45° to its shortest bond (to C)", "isotope": "187Re", "quadrupole_coupling_size_MHz": 574, "highest_NQR_line_MHz": 170}, "H1": {"Vzz_1e21_V_per_m2": 2.82, "asymmetry": 0.05, "isotope": "2H", "quadrupole_coupling_size_MHz": 0.195, "highest_NQR_line_MHz": 0.149}, "H2": {"Vzz_1e21_V_per_m2": 2.82, "asymmetry": 0.06, "isotope": "2H", "quadrupole_coupling_size_MHz": 0.195, "highest_NQR_line_MHz": 0.149}, "H3": {"Vzz_1e21_V_per_m2": 2.63, "asymmetry": 0.03, "isotope": "2H", "quadrupole_coupling_size_MHz": 0.182, "highest_NQR_line_MHz": 0.137}, "H4": {"Vzz_1e21_V_per_m2": 2.71, "asymmetry": 0.03, "isotope": "2H", "quadrupole_coupling_size_MHz": 0.187, "highest_NQR_line_MHz": 0.142}, "H5": {"Vzz_1e21_V_per_m2": 2.82, "asymmetry": 0.05, "isotope": "2H", "quadrupole_coupling_size_MHz": 0.195, "highest_NQR_line_MHz": 0.148}, "H6": {"Vzz_1e21_V_per_m2": 2.89, "asymmetry": 0.05, "isotope": "2H", "quadrupole_coupling_size_MHz": 0.2, "highest_NQR_line_MHz": 0.152}, "H7": {"Vzz_1e21_V_per_m2": 2.87, "asymmetry": 0.05, "isotope": "2H", "quadrupole_coupling_size_MHz": 0.198, "highest_NQR_line_MHz": 0.151}, "C1": {"Vzz_1e21_V_per_m2": 2.66, "asymmetry": 0.04}, "C2": {"Vzz_1e21_V_per_m2": -7.0, "asymmetry": 0.1}, "C3": {"Vzz_1e21_V_per_m2": 3.13, "asymmetry": 0.38}, "C4": {"Vzz_1e21_V_per_m2": 1.26, "asymmetry": 0.28}, "C5": {"Vzz_1e21_V_per_m2": 3.45, "asymmetry": 0.55}, "C6": {"Vzz_1e21_V_per_m2": 2.96, "asymmetry": 0.44}, "C7": {"Vzz_1e21_V_per_m2": 3.82, "asymmetry": 0.06}, "C8": {"Vzz_1e21_V_per_m2": 2.79, "asymmetry": 0.83}, "C9": {"Vzz_1e21_V_per_m2": 2.69, "asymmetry": 0.53}, "C10": {"Vzz_1e21_V_per_m2": -7.06, "asymmetry": 0.07}, "C11": {"Vzz_1e21_V_per_m2": -7.09, "asymmetry": 0.06}, "O1": {"Vzz_1e21_V_per_m2": -1.41, "asymmetry": 0.27, "isotope": "17O", "quadrupole_coupling_size_MHz": 0.873, "highest_NQR_line_MHz": 0.258}, "O2": {"Vzz_1e21_V_per_m2": -1.08, "asymmetry": 0.36, "isotope": "17O", "quadrupole_coupling_size_MHz": 0.67, "highest_NQR_line_MHz": 0.196}, "O3": {"Vzz_1e21_V_per_m2": -0.99, "asymmetry": 0.12, "isotope": "17O", "quadrupole_coupling_size_MHz": 0.613, "highest_NQR_line_MHz": 0.183}}}, "structure": {"cell": {"a": 5.925, "b": 6.709, "c": 12.214, "alpha": 94.84, "beta": 90.42, "gamma": 100.72}, "sites": [["Re", "2i", 0.1657, 0.4628, 0.2885], ["H", "2i", 0.0949, 0.8145, 0.959], ["H", "2i", 0.099, 0.7341, 0.4877], ["H", "2i", 0.1908, 0.4534, 0.9358], ["H", "2i", 0.2513, 0.2123, 0.8999], ["H", "2i", 0.2705, 0.3927, 0.6466], ["H", "2i", 0.4513, 0.9157, 0.0925], ["H", "2i", 0.4622, 0.8769, 0.3664], ["C", "2i", 0.0264, 0.3016, 0.7816], ["C", "2i", 0.0671, 0.7746, 0.7322], ["C", "2i", 0.0992, 0.3319, 0.6721], ["C", "2i", 0.116, 0.3027, 0.8967], ["C", "2i", 0.0958, 0.7936, 0.046], ["C", "2i", 0.0969, 0.7369, 0.3993], ["C", "2i", 0.2116, 0.7907, 0.2237], ["C", "2i", 0.281, 0.8438, 0.114], ["C", "2i", 0.2923, 0.8104, 0.3347], ["C", "2i", 0.3276, 0.3401, 0.3914], ["C", "2i", 0.3453, 0.3653, 0.1743], ["O", "2i", 0.2213, 0.9098, 0.7444], ["O", "2i", 0.4286, 0.2696, 0.4549], ["O", "2i", 0.4569, 0.3167, 0.1031]], "relaxed_in": "r²SCAN+rVV10", "starting_structure": "a measured one from the Crystallography Open Database"}, "ground_state": {"method": "r²SCAN+rVV10", "program": "dft", "energy_above_hull_meV_per_atom": 266, "magnetic_order": "none"}, "notes_on_the_results": {"notes": ["By Löwdin's projections, Re's d orbitals hold 5.88 electrons, and dxy + dx²−y² − (dxz + dyz)/2 − dz² is +0.25, with z along the axis of Vzz. These counts move charge from anions to cations, so they compare only between sites with like neighbours, and to about 0.03 electron. A positive imbalance makes Vzz more positive, but uneven p orbitals, which aren't counted, often outweigh it.", "Where the asymmetry is near 1, Vzz's sign and axis say little.", "The remaining notes are on the crystal's structure and ground state.", "Its volume ends 6% smaller than in the measured structure from which it began. The calculation leaves out thermal and zero-point expansion."]}, "run_times": {"this_property": ["r²SCAN+rVV10 single point with electric field gradients (44 atoms, 100 k-points, 800 eV cutoff): 58 s on 16 vCPUs (AMD EPYC).", "r²SCAN+rVV10 single point (44 atoms, 100 k-points): 29 s on 16 vCPUs (AMD EPYC).", "Together these used 23 vCPU-minutes."]}}